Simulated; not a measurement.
{"material": "amorphous Hf₅₀Y₃₉Si₁₁ oxynitride with 13% N", "nominal_atomic_percent": {"Hf": 18.55, "N": 8.18, "O": 54.72, "Si": 4.08, "Y": 14.47}, "how_its_cells_were_made": "The learned potential PET-MAD-S 1.6 cooled 6 melts of about 97 atoms (starting temperature 4300 to 4500 K) at 94 to 99 K/ps, with its pressure corrected to DFT's, to 45% of their starting temperature, and then to 300 K in a few ps. VASP, in r²SCAN+rVV10 without spin, then relaxed each glass's atoms and volume at 0 K. Springs kept the hot anions from pairing. So fast a quench leaves more disorder than a real glass has, and the composition may really crystallise or unmix.", "cells": 6, "density": {"method": "The volume that VASP's r²SCAN+rVV10 gave after the learned potential's quench.", "known_error": "It was 4% from the measured density (root mean square) in 45 oxide glasses and dense films.", "g_per_cm3": 7.22}, "thermal_conductivity": {"method": "Calculated by the harmonic theory of Allen and Feldman, in r²SCAN+rVV10 without spin, by our plane-wave PAW DFT code. That relaxed each cell's atoms again at its volume, to 0.003 eV/Å, and found its force constants by perturbation theory, at 500 eV and Γ. They were interpolated to 4×4×4 wavevectors, with the long-ranged forces of the Born charges. A mode's diffusivity sums its couplings to the others by the heat flux, and we gave that sum's delta function a Gaussian's standard deviation of 1.1 to 1.2 meV, which is four spacings of the lower half of the modes. The modes have Bose–Einstein statistics, and the structure is frozen at every temperature. Anharmonicity, the long free paths of sound waves, any electrons' heat and a film's interfaces are left out.", "known_error": "It usually reads low, and it failed its check on films. For about 55 bulk oxide glasses at room temperature, it gave a median 0.8 of the measured value, and 0.65 to 1.1 for eight in ten. About a quarter of those were measured as diffusivities, which we multiplied by our own heat capacities. For 19 oxide and nitride films the median was 0.8 too, but that range was 0.5 to 1.6, and it predicted the changes between one laboratory's films no better than assuming none. In–Zn and In–Ga–Zn oxides read 0.45 to 0.75, and no oxide of Hf or Zr could be checked. Other temperatures are nearly unchecked, and the cold values can be much lower still, as Si₃N₄'s was at 100 K.", "numerical_tests": "In tests on three to fourteen oxide cells each, other k-points, a higher cutoff or HSE06 moved the value at 300 K by under 2%. Twice the atoms moved Al₂O₃'s by 2%, and SiO₂'s by −1 ± 8%. VASP's force constants, with our own sum, agreed within 3% in two cells.", "cautions": ["Some of these results are doubtful; see the notes after them."], "at_300_k_w_per_m_k": 0.784, "its_standard_error_over_the_cells": 0.02, "by_cell_at_300_k_w_per_m_k": {"1": 0.765, "2": 0.743, "3": 0.775, "4": 0.896, "5": 0.766, "6": 0.758}, "thermal_diffusivity_at_300_k_mm2_per_s": 0.329, "by_temperature_w_per_m_k": {"100 K": 0.403, "150 K": 0.549, "200 K": 0.655, "250 K": 0.731, "300 K": 0.784, "400 K": 0.85, "500 K": 0.886, "600 K": 0.907}, "notes_on_the_results": {"cautions": ["In cell 4, the Bragg reflections are near or over our limit for a glass, so there may be some crystalline order."]}}, "minimum_thermal_conductivity": {"method": "Cahill and Pohl's formula, for comparison, with the speeds of sound from Voigt's averages of VASP's r²SCAN+rVV10 elastic constants. For those a learned potential proposed how the ions follow a strain.", "known_error": "For about 75 oxides and nitrides, the value at 300 K was a median 1.0 times the measured one, and 0.7 to 1.6 for eight in ten. Such cells' Young's moduli average about a fifth under the measured ones, so the speeds are probably a tenth low.", "longitudinal_and_transverse_speeds_km_per_s": [5.11, 2.7], "at_300_k_w_per_m_k": 0.94, "at_high_temperature_w_per_m_k": 1.1}, "thermodynamics": {"method": "Our harmonic sums over the same r²SCAN+rVV10 modes of our DFT code, at constant volume.", "known_error": "They weren't checked against measurements. They leave out anharmonicity, expansion, the glass transition and the configurational entropy.", "heat_capacity_j_per_g_k": {"100 K": 0.14, "150 K": 0.209, "200 K": 0.262, "250 K": 0.301, "300 K": 0.33, "400 K": 0.367, "500 K": 0.389, "600 K": 0.402}, "vibrational_entropy_at_300_k_j_per_k_and_mole_of_atoms": 20.2, "zero_point_energy_mev_per_atom": 68.7}, "vibrations": {"method": "Our sums over the same harmonic r²SCAN+rVV10 modes and Allen–Feldman diffusivities of our DFT code, with the cells pooled. A participation ratio is 1 where all atoms share a mode's energy equally.", "known_error": "They weren't checked against measurements. In four cells of various glasses, VASP's wavenumbers agreed within about 5 cm⁻¹ (root mean square). So small a cell describes the lowest band poorly, and overstates a localised mode's participation ratio.", "columns": ["per cent of the modes", "their mean diffusivity in mm²/s", "per cent of the conductivity at 300 K", "their mean participation ratio at Γ", "per cent of the infrared intensity at Γ, by the Born charges of every cell"], "by_wavenumber_per_cm": {"0 to 100": [9.3, 0.564, 21.0, 0.23, 0.9], "100 to 200": [19.8, 0.378, 28.9, 0.3, 5.5], "200 to 300": [16.1, 0.266, 15.3, 0.36, 16.9], "300 to 400": [14.0, 0.265, 11.9, 0.32, 25.8], "400 to 500": [13.1, 0.289, 10.6, 0.3, 18.7], "500 to 600": [11.6, 0.284, 7.7, 0.29, 13.2], "600 to 700": [6.7, 0.268, 3.4, 0.23, 5.5], "700 to 800": [4.0, 0.132, 0.8, 0.11, 3.5], "800 to 900": [2.8, 0.056, 0.2, 0.06, 3.6], "900 to 1000": [2.2, 0.079, 0.2, 0.05, 5.0], "1000 to 1100": [0.4, 0.033, 0.0, 0.02, 0.9], "1100 to 1200": [0.1, 0.04, 0.0, 0.02, 0.5]}}, "dielectric_response": {"method": "Perturbation theory in r²SCAN+rVV10 by our DFT code, on a shifted 2×2×2 mesh, with the ions' part from the harmonic modes at Γ. One soft mode can dominate that part in a cell, so these are medians over every cell.", "known_error": "These weren't themselves checked against measurements. In 356 oxide cells both constants were a median 2% above those of a method in VASP, whose static constant erred by about 25% against measured oxides. That one was 1.6 to 1.8 times too high for five of nine films with much La or Zr, and only 0.4 to 0.6 of the four highest measured constants, those of Nb₂O₅, SrTa₂O₆, LaLuO₃ and a bismuth borate.", "electronic_dielectric_constant": 4.26, "static_dielectric_constant": 18.8, "mean_born_charges_e": {"Hf": 4.71, "N": -2.9, "O": -2.42, "Si": 3.34, "Y": 3.84}}, "run_times": ["r²SCAN+rVV10 relaxation, perturbation theory with a field and Allen–Feldman sums in our DFT code, 6 runs (97 atoms): 646 to 799 s each on 16 vCPUs (AMD EPYC)."]}